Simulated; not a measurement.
{"formula": "Zn2SeS", "space_group": "P-4m2", "property": "lattice thermal conductivity", "of": {"temperature_K": 600}, "method": {"name": "the phonons' Boltzmann equation with three-phonon, four-phonon and isotope scattering, and wave-like tunnelling between branches, on forces from r²SCAN", "program": "The DFT code, phono3py 4.13 and FourPhonon 1.3, with our own scripts for the force constants", "known_error": "In our test of r²SCAN near 300 K on 44 crystals that are bonded in three dimensions, it lay typically 13% above single crystals' measured values and 50% above polycrystals', and one in ten was off by a factor of 2."}, "notes": ["Se and S are ordered here on sites with like surroundings, over which a real sample may mix them at random. The conductivity is the ordered model's. Scattering by disorder is left out, so the disordered alloy's may be several times lower, above all where it mixes unlike masses.", "The conductivity is a mean over directions, for the perfect lattice as it is at 0 K, whether or not that survives to this temperature.", "The force constants were fitted to the forces in 128 randomly displaced supercells, with Born charges found by perturbation theory with r²SCAN.", "The strongest bonds set the cubic forces' share, which says little of a loosely held atom.", "The carriers' medians are weighted by the heat that each mode carries, and that of the free path needn't be the product of the other two. These medians follow whichever modes still carry the heat, so more scattering can raise them.", "Branches are counted from the lowest at each wavevector.", "The phonons' mesh has 3,757 wavevectors, and a listed mode's share of the heat is that of all its equivalent wavevectors together. The modes nearest Γ also stand for the longer waves that the mesh misses, so their shares, and those of the lowest frequencies, depend on the mesh. The four-phonon rates are sampled at random, so the lifetime and share of a mode that is scattered mostly that way can be far off.", "Tunnelling between branches is in the conductivity, and is left out of the shares of the heat and of the medians. Tunnelling isn't calculated again for any figure in grains, with one isotope or without four-phonon scattering.", "The grains' walls are taken to scatter every phonon.", "Wavevectors q are in the reciprocal axes of the conventional cell.", "The remaining notes are on the crystal's structure and ground state.", "The gap in r²SCAN is typically 20 to 30% too narrow, by our tests."], "values": {"conductivity_W_per_m_K": 8.3, "conductivity_by_axis_W_per_m_K": {"a": 8.6, "b": 8.6, "c": 7.6}, "isotopically_pure_conductivity_W_per_m_K": 8.4, "conductivity_in_100_nm_grains_W_per_m_K": 4.2, "lattice_thermal_diffusivity_mm2_per_s": 4.3, "isochoric_heat_capacity_MJ_per_m3_K": 1.92, "heat_carriers": {"median_free_path_nm": 120, "median_speed_km_per_s": 2.6, "median_lifetime_ps": 35, "percent_of_heat_capacity_that_carries_half_the_heat": 0.64}, "frequency_below_which_heat_is_carried_cm-1": {"50%": 41, "90%": 89}, "percent_of_heat_by_frequency_cm-1": {"0 to 20": 12, "20 to 40": 33, "40 to 60": 27, "60 to 80": 14, "80 to 100": 6, "100 to 120": 2, "over 120": 5}, "percent_of_heat_by_branch": {"1": 33, "2": 26, "3": 29, "4": 4, "5": 6, "6": 1, "7 to 12": 0}, "modes_that_carry_the_most_heat": [{"branch": 3, "at": "q = (1/17, 0, 0)", "equivalent_wavevectors": 4, "frequency_cm-1": 25, "speed_km_per_s": 4.9, "lifetime_ps": 170, "percent_of_heat": 5.0}, {"branch": 3, "at": "q = (1/17, 1/17, 0)", "equivalent_wavevectors": 4, "frequency_cm-1": 32, "speed_km_per_s": 4.5, "lifetime_ps": 120, "percent_of_heat": 2.5}, {"branch": 3, "at": "q = (0, 0, 1/13)", "equivalent_wavevectors": 2, "frequency_cm-1": 21, "speed_km_per_s": 4.5, "lifetime_ps": 210, "percent_of_heat": 2.4}, {"branch": 3, "at": "q = (1/17, 1/17, 1/13)", "equivalent_wavevectors": 8, "frequency_cm-1": 41, "speed_km_per_s": 4.7, "lifetime_ps": 60, "percent_of_heat": 2.4}, {"branch": 1, "at": "q = (1/17, 0, 0)", "equivalent_wavevectors": 4, "frequency_cm-1": 10, "speed_km_per_s": 2.0, "lifetime_ps": 480, "percent_of_heat": 2.4}, {"branch": 3, "at": "q = (1/17, 0, 1/13)", "equivalent_wavevectors": 8, "frequency_cm-1": 36, "speed_km_per_s": 5.2, "lifetime_ps": 43, "percent_of_heat": 2.3}, {"branch": 2, "at": "q = (1/17, 0, 1/13)", "equivalent_wavevectors": 8, "frequency_cm-1": 17, "speed_km_per_s": 2.6, "lifetime_ps": 160, "percent_of_heat": 2.3}, {"branch": 1, "at": "q = (2/17, 1/17, 1/13)", "equivalent_wavevectors": 16, "frequency_cm-1": 30, "speed_km_per_s": 2.7, "lifetime_ps": 86, "percent_of_heat": 1.9}], "heat_capacity_weighted_anharmonic_linewidth_percent_of_frequency": 3.4, "that_linewidth_without_four_phonon_scattering_percent": 2.2, "cubic_forces_at_classical_thermal_displacements_percent_of_harmonic": 29, "four_phonon_percent_of_heat_carrying_phonons_scattering": 24, "tunnelling_percent_of_conductivity": 1}, "structure": {"cell": {"a": 3.909, "c": 5.527}, "sites": [["Zn", "2g", 0, 0.5, 0.2629], ["Se", "1a", 0, 0, 0], ["S", "1c", 0.5, 0.5, 0.5]], "relaxed_in": "r²SCAN", "starting_structure": "a calculated one from the Materials Project"}, "ground_state": {"method": "r²SCAN", "program": "dft", "energy_above_hull_meV_per_atom": 10, "magnetic_order": "none"}, "notes_on_the_results": {"notes": ["The conductivity would be 34% higher without four-phonon scattering, and 1% lower in the relaxation-time approximation.", "Our own correction for the longest sound waves, which phono3py's mesh samples poorly, gives 11% of the conductivity.", "A separate calculation of its harmonic spectrum, by frozen waves, found no imaginary mode at its own wavevectors."]}, "run_times": {"this_property": ["Drawing of randomly displaced supercells: 1 s on 4 vCPUs (AMD EPYC).", "r²SCAN single point, 120 runs: from 10 s (16 atoms, 18 k-points) to 44 s (32 atoms, 12 k-points) on 4 vCPUs, summing to 43 min.", "r²SCAN single point, 12 runs: from 10 s to 15 s (both of those: 32 atoms, 3×3×3 k-mesh) on 16 vCPUs, summing to 2.5 min.", "r²SCAN DFPT permittivity and Born charges with their ground state (4 atoms, 245 k-points, 245-point k-mesh for the density and further k-points of its own for the field's response): 27 s on 4 vCPUs (AMD EPYC).", "phono3py and FourPhonon, phonon Boltzmann transport with three-phonon scattering and randomly sampled four-phonon processes, after a fit of force constants to given forces (4 atoms, 3,757 three-phonon q-points): 5.3 min on 16 vCPUs (AMD EPYC).", "Together these used 5.0 vCPU-hours."]}}